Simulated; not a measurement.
{"formula": "CrAs3", "space_group": "Im-3", "property": "orbital make-up of the electronic states", "method": {"name": "r²SCAN, with Löwdin's projections of the states", "program": "our DFT code", "known_error": "In our tests on 61 crystals, our DFT code and VASP agreed within 0.05 eV on a centre and 1 point on a share nine times in ten, but another choice of orbitals often changes a share by 10 to 60% of itself, and typically moves a centre by 0.1 eV, or by 0.3 for an early metal's d and 0.7 for a metal's p."}, "notes": ["Our DFT code projects the states on free atoms' orbitals, made orthogonal by Löwdin's method, and our own script averages over energy, so counts and shares are approximate.", "A shell's centre is the mean energy of the middle 80% of its filled states, over all its element's atoms, and its marks are the means around their 10% and 90% points. Its count includes its share of the bonds, so a formally empty shell has one too.", "Energies are from the Fermi level, and states are counted down to −17 eV. A shell may have gaps between its marks, so its centre is a mean and needn't be a level. Weight in a distant band can pull a mark far out, and the centre too.", "Densities of states are of both spins, and are converged to about 5%, except beside narrow peaks and in dips. Those at the Fermi level are averaged over about 0.1 eV, so beside a steep edge they take in its tail.", "The rest of the states lies in shells that aren't named, such as most elements' outer s, or in no orbital, as between the atoms. Most metals' empty p shells aren't projected on, so their neighbours' counts and shares take in part of that weight.", "The remaining notes are on the crystal's structure and ground state.", "r²SCAN puts the magnetic metals Cr, Fe and Co too low in energy beside many of their compounds, so one that has been made can seem unstable, most of all where that element is among its competing phases.", "r²SCAN can give a metal moments that are too large, or that the real one lacks, and can choose the wrong order."], "values": {"filled_shells": {"Cr 3d": {"electrons_per_atom": 4.9, "centre_eV": -2.4, "lower_mark_eV": -4.9, "upper_mark_eV": -1.4}, "As 4s": {"electrons_per_atom": 1.7, "centre_eV": -11.2, "lower_mark_eV": -13.9, "upper_mark_eV": -7.0}, "As 4p": {"electrons_per_atom": 3.4, "centre_eV": -3.51, "lower_mark_eV": -7.8, "upper_mark_eV": -1.4}}, "states_at_the_fermi_level_per_eV_per_atom": 0.12, "mean_states_per_eV_per_atom_in_ranges_from_the_fermi_level": {"−1.5 to 0 eV": 0.32, "−0.3 to 0 eV": 0.055, "0 to 0.3 eV": 0.19, "0 to 1.5 eV": 0.49}, "shares_at_the_fermi_level_percent": {"As 4p": 62, "Cr 3d": 22, "As 4s": 11, "the rest": 5}, "states_at_the_fermi_level_per_eV_per_atom_of_its_element": {"Cr 3d": 0.11, "As 4s": 0.017, "As 4p": 0.1}}, "structure": {"cell": {"a": 8.664}, "sites": [["Cr", "8c", 0.25, 0.25, 0.25], ["As", "24g", 0, 0.1416, 0.3537]], "relaxed_in": "r²SCAN", "starting_structure": "a calculated one, made by putting other elements into a structure from the Materials Project or the Crystallography Open Database and relaxing it with the learned potential PET-OMat"}, "ground_state": {"method": "r²SCAN", "program": "our DFT code", "energy_above_hull_meV_per_atom": 1, "magnetic_order": "ferromagnetic"}, "notes_on_the_results": {"notes": ["Within 1.5 eV of the Fermi level the density of states, per eV and atom and averaged over about 0.1 eV, is highest (1.12) at the lower end of that range. Within 1.5 eV of the Fermi level it is lowest (0.041) at −0.20 eV."]}, "run_times": {"this_property": ["Our DFT code, r²SCAN single point with density of states (16 atoms, 6×6×6 k-mesh, 11×11×11 k-mesh for the density of states, spin-polarised): 50 s on 16 vCPUs (AMD EPYC)."]}}